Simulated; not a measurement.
{"formula": "Ag4In5", "space_group": "C2/m", "property": "relaxed structure and formation energy", "method": {"name": "r²SCAN", "program": "dft", "known_error": "On alloys and other crystals with few anions or none in our tests, it missed measured formation enthalpies by 0.05 eV per atom and volumes by 1.5% on average. Its competing phases and elements may have used any of our builds. Put on one zero, their energies agreed within 0.13 meV per atom in nine of ten, but about one magnetic run in fifty ended in another state."}, "notes": ["A learned potential took the relaxation's first steps, and DFT finished it. No distortion of lower symmetry was looked for, except any that an order of spins or orbitals brings, so the crystal may be unstable against one.", "The hull is built from a list of measured and predicted phases of these elements, in the same method. Most of those were relaxed by a learned potential and then loosely by DFT, which in a few left the potential's cell as it was.", "In our tests the cohesive energies of 22 transition metals missed by 0.4 eV per atom on average, and a compound carries its elements' errors in proportion.", "The states at the Fermi level are averaged over about 0.1 eV.", "A label such as Ag1 counts that element's sites, in the structure's order.", "The formation energy is relative to fcc Ag and tetragonal In.", "Our list of phases has no other structure of this formula, so none was compared."], "structure": {"cell": {"a": 10.667, "b": 3.316, "c": 11.874, "beta": 108.89}, "sites": [["Ag", "4i", 0.3862, 0, 0.3952], ["Ag", "4i", 0.4618, 0, 0.1845], ["In", "2a", 0, 0, 0], ["In", "4i", 0.1211, 0, 0.3955], ["In", "4i", 0.2615, 0, 0.8186]], "relaxed_in": "r²SCAN", "before_relaxation": {"source": "a calculated one from the Alexandria database", "space_group": "C2/m", "cell": {"a": 11.108, "b": 3.306, "c": 11.855, "beta": 109.74}, "sites": [["Ag", "4i", 0.3843, 0, 0.3971], ["Ag", "4i", 0.4607, 0, 0.1855], ["In", "2a", 0, 0, 0], ["In", "4i", 0.1218, 0, 0.3935], ["In", "4i", 0.2621, 0, 0.8198]]}}, "values": {"formation_energy_eV_per_atom": 0.012, "energy_above_hull_meV_per_atom": 74, "cohesive_energy_eV_per_atom": 2.6, "band_gap_eV": 0.0, "states_at_fermi_level_per_eV_per_atom": 0.34, "unenhanced_sommerfeld_coefficient_mJ_per_K2_per_mol_of_atoms": 0.8, "density_g_per_cm3": 8.4, "volume_Å3_per_atom": 22.08, "magnetic_order": "none", "dimensions_of_bonding": 3, "is_polar": false, "nearest_neighbours_Å": {"Ag–In": 2.83, "Ag–Ag": 2.86}, "neighbours": {"Ag1": "7 In (1 at 2.83, 2 at 3.00 and 4 at 3.01 Å) and 4 Ag (1 at 2.86, 1 at 2.87 and 2 at 3.32 Å)", "Ag2": "3 Ag (1 at 2.87 and 2 at 3.32 Å) and 7 In at 2.88 to 3.03 Å", "In1": "4 Ag at 2.88 Å and 6 In (4 at 3.21 and 2 at 3.32 Å)", "In2": "7 Ag at 2.83 to 3.03 Å and 6 In (2 at 3.32, 2 at 3.47 and 2 at 3.58 Å)", "In3": "5 Ag (2 at 2.89, 1 at 2.96 and 2 at 3.01 Å) and 6 In (2 at 3.21, 2 at 3.32 and 2 at 3.58 Å)"}, "lowest_mixture_of_other_formulas": [{"formula": "AgIn2", "space_group": "Fm-3m", "share_of_atoms": 0.733, "formation_energy_eV_per_atom": -0.066, "structure_is_by_analogy": true}, {"formula": "Ag3In", "space_group": "Pmmn", "share_of_atoms": 0.267, "formation_energy_eV_per_atom": -0.054, "structure_is_by_analogy": true}], "energy_above_that_mixture_meV_per_atom": 74}, "notes_on_the_results": {"notes": ["The AgIn₂ in the mixture lies 19 meV per atom below a measured form, which is in space group I4/mcm (COD 1509415).", "No lower state came from starting with parallel spins."]}, "run_times": {"relaxation_and_ground_state": ["The learned potential PET-MAD, first guess at the structure, which DFT may not use (9 atoms): 12 s on 4 vCPUs (Intel Xeon).", "r²SCAN single point, 5 runs (9 atoms): from 15 s (225 k-points, light settings) to 37 s (480 k-points) on 4 vCPUs, summing to 2.0 min.", "r²SCAN relaxation (9 atoms, 216 k-points, 7 steps): 17 s on 16 vCPUs (AMD EPYC).", "r²SCAN relaxation (9 atoms, 480 k-points, 5 steps): 76 s on 4 vCPUs (Intel Xeon 6975P-C).", "r²SCAN single point with band energies (9 atoms, 240 k-points, bands at 314 k-points): 53 s on 4 vCPUs (Intel Xeon 6975P-C).", "Together these used 22 vCPU-minutes."]}}